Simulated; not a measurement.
{"formula": "SrLaMg4Pt2", "space_group": "Amm2", "property": "relaxed structure and formation energy", "method": {"name": "r²SCAN", "program": "our DFT code", "known_error": "On alloys and other crystals with few anions or none in our tests, it missed measured formation enthalpies by 0.05 eV per atom and volumes by 1.5% on average. Its competing phases and elements may have used any of our builds. Put on one zero, their energies agreed within 0.13 meV per atom in nine of ten, but about one magnetic run in fifty ended in another state."}, "notes": ["A learned potential took the relaxation's first steps, and DFT finished it. No distortion of lower symmetry was looked for, except any that an order of spins or orbitals brings, so the crystal may be unstable against one.", "The values with spin–orbit coupling rest on a further run, with no atom moved. All the others leave it out. In our tests on six compounds, our DFT code and VASP differed by 0.01 eV per atom on average in the coupling's effect on the formation energy.", "The hull is built from a list of measured and predicted phases of these elements, in the same method. Most of those were relaxed by a learned potential and then loosely by DFT, which in a few left the potential's cell as it was.", "In our tests the cohesive energies of 22 transition metals missed by 0.4 eV per atom on average, and a compound carries its elements' errors in proportion.", "The states at the Fermi level are averaged over about 0.1 eV.", "A label such as Mg1 counts that element's sites, in the structure's order.", "Our list of phases has no other structure of this formula, so none was compared."], "structure": {"cell": {"a": 8.274, "b": 4.293, "c": 10.79}, "sites": [["Sr", "2a", 0, 0, 0], ["La", "2b", 0.5, 0, 0.1159], ["Mg", "4c", 0.191, 0, 0.7184], ["Mg", "4c", 0.3064, 0, 0.3962], ["Pt", "2a", 0, 0, 0.2827], ["Pt", "2b", 0.5, 0, 0.8281]], "relaxed_in": "r²SCAN", "before_relaxation": {"source": "a calculated one from the Open Quantum Materials Database", "space_group": "Amm2", "cell": {"a": 8.285, "b": 4.296, "c": 10.701}, "sites": [["Sr", "2a", 0, 0, 0], ["La", "2b", 0.5, 0, 0.1208], ["Mg", "4c", 0.1924, 0, 0.7172], ["Mg", "4c", 0.3053, 0, 0.4023], ["Pt", "2a", 0, 0, 0.2836], ["Pt", "2b", 0.5, 0, 0.8316]]}}, "values": {"formation_energy_eV_per_atom": -0.687, "energy_above_hull_meV_per_atom": 11, "cohesive_energy_eV_per_atom": 3.68, "band_gap_eV": 0.0, "states_at_fermi_level_per_eV_per_atom": 0.58, "unenhanced_sommerfeld_coefficient_mJ_per_K2_per_mol_of_atoms": 1.36, "density_g_per_cm3": 6.19, "volume_Å3_per_atom": 23.96, "magnetic_order": "none", "formation_energy_with_spin_orbit_eV_per_atom": -0.669, "band_gap_with_spin_orbit_eV": 0.0, "states_at_fermi_level_with_spin_orbit_per_eV_per_atom": 0.57, "dimensions_of_bonding": 3, "is_polar": true, "nearest_neighbours_Å": {"Mg–Pt": 2.75, "Sr–Pt": 3.05, "La–Pt": 3.11}, "neighbours": {"Sr": "3 Pt (1 at 3.05 and 2 at 3.18 Å) and 10 Mg (2 at 3.42, 4 at 3.51 and 4 at 3.56 Å)", "La": "3 Pt (1 at 3.11 and 2 at 3.14 Å) and 10 Mg (2 at 3.42, 4 at 3.52 and 4 at 3.58 Å)", "Mg1": "3 Pt (2 at 2.75 and 1 at 2.82 Å), 4 Mg (2 at 3.03, 1 at 3.16 and 1 at 3.61 Å), 3 Sr (1 at 3.42 and 2 at 3.56 Å) and 2 La at 3.52 Å", "Mg2": "3 Pt (2 at 2.78 and 1 at 2.82 Å), 4 Mg (2 at 3.03, 1 at 3.20 and 1 at 3.61 Å), 3 La (1 at 3.42 and 2 at 3.58 Å) and 2 Sr at 3.51 Å", "Pt1": "6 Mg (4 at 2.75 and 2 at 2.82 Å) and 3 Sr (1 at 3.05 and 2 at 3.18 Å)", "Pt2": "6 Mg (4 at 2.78 and 2 at 2.82 Å) and 3 La (1 at 3.11 and 2 at 3.14 Å)"}, "lowest_mixture_of_other_formulas": [{"formula": "LaMg2Pt", "space_group": "Cmcm", "share_of_atoms": 0.5, "formation_energy_eV_per_atom": -0.753, "structure_is_by_analogy": true}, {"formula": "SrMg2Pt", "space_group": "Cmcm", "share_of_atoms": 0.5, "formation_energy_eV_per_atom": -0.644, "structure_is_by_analogy": true}], "energy_above_that_mixture_meV_per_atom": 11}, "notes_on_the_results": {"notes": ["The formation energy is relative to fcc Sr (ferromagnetic in r²SCAN, unlike the real metal; the moments lower that metal by about 8 meV per Sr atom), double hcp La, hcp Mg and fcc Pt.", "No lower state came from starting with parallel spins."]}, "run_times": {"relaxation_and_ground_state": ["The learned potential PET-MAD, first guess at the structure, which DFT may not use (8 atoms): 14 s on 4 vCPUs (AMD EPYC).", "Our DFT code, r²SCAN single point, 5 runs (8 atoms): from 15 s (240 k-points, light settings) to 30 s (240 k-points, spin-polarised, light settings) on 4 vCPUs (AMD EPYC), summing to 2.0 min.", "Our DFT code, r²SCAN relaxation, 2 runs (8 atoms): 13 s (240 k-points, 5 steps) and 16 s (480 k-points, 4 steps) on 16 vCPUs (AMD EPYC).", "Our DFT code, r²SCAN single point with band energies (8 atoms, 240 k-points, bands at 193 k-points): 18 s on 16 vCPUs (AMD EPYC).", "Our DFT code, r²SCAN single point with density of states (8 atoms, 108 k-points, 864-point k-mesh for the density of states): 25 s on 4 vCPUs (AMD EPYC).", "Our DFT code, r²SCAN+SOC single point with density of states (8 atoms, 108 k-points, 864-point k-mesh for the density of states): 29 s on 16 vCPUs (AMD EPYC).", "Together these used 31 vCPU-minutes."]}}